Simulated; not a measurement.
{"formula": "C17H18O5", "space_group": "C2", "property": "Bader charges", "method": {"name": "r²SCAN+rVV10, with Bader's analysis of the density", "program": "our DFT code", "known_error": "In our tests on over 100 crystals, our DFT code's and VASP's mean charges of an element differed by 0.01 e in the median, and by about 0.3 e at most, in perchlorates, where our DFT code's match a calculation with all the electrons."}, "notes": ["Sites are numbered by element in the order of the structure's list, and are given only where an element's atoms differ by 0.05 e or more.", "A Bader charge is not an oxidation state: in a salt it's usually smaller, and in an alloy it also counts how the atoms share the space.", "Our own script averages the atoms' charges, and gives any maximum of the density on a bond between two like atoms of a non-metal or metalloid to those atoms.", "The remaining notes are on the crystal's structure and ground state.", "In a crystal of molecules, the gap in r²SCAN+rVV10 was typically 35 to 45% narrower than by G₀W₀ in our tests."], "values": {"mean_charges_e": {"C": 0.29, "H": 0.05, "O": -1.14}, "charges_of_unlike_sites_e": {"C1": 0.46, "C2": -0.01, "C3": -0.02, "C4": 0.51, "C5": 0.56, "C6": 0.04, "C7": 0.52, "C8": -0.01, "C9": 0.48, "C10": 0.95, "C11": -0.02, "C12": 0.02, "C13": -0.02, "C14": 1.49, "C15": -0.03, "C16": -0.04, "C17": 0.0, "H1": 0.02, "H2": 0.02, "H3": 0.04, "H4": 0.02, "H5": 0.05, "H6": 0.08, "H7": 0.03, "H8": 0.04, "H9": 0.07, "H10": 0.03, "H11": 0.04, "H12": 0.06, "H13": 0.0, "H14": 0.04, "H15": 0.03, "H16": 0.06, "H17": 0.07, "H18": 0.12, "O1": -1.14, "O2": -1.1, "O3": -1.16, "O4": -1.09, "O5": -1.22}, "mean_basin_volumes_Å3": {"C": 8.9, "H": 6.8, "O": 14.7}}, "structure": {"cell": {"a": 22.765, "b": 5.249, "c": 11.945, "beta": 90.88}, "sites": [["C", "4c", 0.0033, -0.0111, 0.2214], ["C", "4c", 0.0304, 0.8234, 0.8609], ["C", "4c", 0.0358, 0.1903, 0.7268], ["C", "4c", 0.0563, 0.1109, 0.1671], ["C", "4c", 0.0675, 0.8841, 0.3778], ["C", "4c", 0.0772, 0.7296, 0.4713], ["C", "4c", 0.0987, 0.2413, 0.2483], ["C", "4c", 0.1042, 0.094, 0.3564], ["C", "4c", 0.1226, 0.7884, 0.5446], ["C", "4c", 0.1513, 0.0172, 0.1155], ["C", "4c", 0.1491, 0.1485, 0.432], ["C", "4c", 0.1594, 1, 0.5277], ["C", "4c", 0.1661, 0.1075, -0.001], ["C", "4c", 0.1718, 0.6845, 0.719], ["C", "4c", 0.1922, 0.8123, 0.1586], ["C", "4c", 0.2044, 0.0475, 0.6093], ["C", "4c", 0.2109, 0.8952, 0.7003], ["H", "4c", 0.0019, 0.6752, 0.8937], ["H", "4c", 0.0116, 0.3135, 0.6686], ["H", "4c", 0.0469, 0.9371, 0.931], ["H", "4c", 0.0406, 0.2473, 0.1032], ["H", "4c", 0.0555, 0.3106, 0.7915], ["H", "4c", 0.0496, 0.5659, 0.4865], ["H", "4c", 0.0714, 0.0989, 0.6821], ["H", "4c", 0.0678, 0.7352, 0.8204], ["H", "4c", 0.0879, 0.4414, 0.2623], ["H", "4c", 0.1346, 0.25, 0.9694], ["H", "4c", 0.1662, -0.0535, 0.9412], ["H", "4c", 0.1782, 0.3075, 0.4152], ["H", "4c", 0.1797, 0.7569, 0.2431], ["H", "4c", 0.189, 0.6448, 0.105], ["H", "4c", 0.2096, 0.1946, 0.0001], ["H", "4c", 0.2373, 0.8826, 0.16], ["H", "4c", 0.2335, 0.2096, 0.5978], ["H", "4c", 0.2446, 0.925, 0.7635], ["O", "4c", 0.0229, 0.8134, 0.3095], ["O", "4c", 0.0923, 0.9207, 0.1192], ["O", "4c", 0.1296, 0.6357, 0.6358], ["O", "4c", 0.1522, 0.236, 0.1883], ["O", "4c", 0.1712, 0.5453, 0.7999]], "relaxed_in": "r²SCAN+rVV10", "starting_structure": "a measured one from the Crystallography Open Database"}, "ground_state": {"method": "r²SCAN+rVV10", "program": "our DFT code", "energy_above_hull_meV_per_atom": 192, "magnetic_order": "none"}, "notes_on_the_results": {"notes": ["The basins leave out 3% of the cell, where the density is under 0.001 electrons per bohr³."]}, "run_times": {"this_property": ["Our DFT code, r²SCAN+rVV10 single point with Bader charges (80 atoms, 80 k-points): 79 s on 16 vCPUs (Intel Xeon)."]}}